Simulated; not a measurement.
{"formula": "LiNiPO4", "space_group": "Pnma", "property": "band gap", "method": {"name": "HSE06, without phonons or spin–orbit coupling", "program": "dft", "known_error": "In our tests on 44 magnetic insulators of 3d metals, HSE06 missed the measured gap, mostly an edge of absorption, by 0.7 eV on average, and was usually too wide."}, "notes": ["HSE06's band edges were sought on its k-mesh, at points where the ground state's bands lie at or near their edges, and where its own levels pointed to a narrower gap. So a place that symmetry doesn't fix is usually taken from those bands, and is only rough.", "Excitations within a partly filled d shell can absorb light far below this gap.", "Coordinates of k are in the reciprocal axes of the conventional cell.", "The remaining notes are on the crystal's structure and ground state.", "r²SCAN+U can choose the wrong magnetic order, or give one to a crystal that really has none."], "structure": {"cell": {"a": 10.036, "b": 5.852, "c": 4.676}, "sites": [["Li", "4a", 0, 0, 0], ["Ni", "4c", 0.2253, 0.25, 0.4828], ["P", "4c", 0.4065, 0.25, 0.917], ["O", "4c", 0.0496, 0.25, 0.703], ["O", "4c", 0.4017, 0.25, 0.2424], ["O", "8d", 0.165, 0.5417, 0.2758]], "relaxed_in": "r²SCAN+U (U = 2.4 eV on Ni)", "starting_structure": "a measured one from the Crystallography Open Database"}, "values": {"band_gap_eV": 5.52, "gap_type": "indirect", "valence_top_at": "zone-boundary point k = (0, 0, 0.5)", "conduction_bottom_at": "zone-boundary point k = (0, 0.5, 0.5)", "least_direct_gap_eV": 5.64, "least_direct_gap_at": "near k = (0, 0.4, 0.5)", "sizes_of_the_largest_moments_within_atomic_spheres_μB": {"Ni": 1.74}}, "measured": ["Measured: optical gap 5.1 eV (powder, main absorption edge in diffuse reflectance).", "Measured: ordered moment 2.2 μB (for Ni, give or take 0.2, at 5 K, by neutron diffraction, on a single crystal)."], "ground_state": {"method": "r²SCAN+U", "program": "dft", "energy_above_hull_meV_per_atom": 0, "band_gap_eV": 4.31, "magnetic_order": "antiferromagnetic"}, "run_times": {"this_property": ["HSE06 single point with band energies (28 atoms, 16 k-points, bands at 7 k-points, spin-polarised): 46 s on 16 vCPUs (AMD EPYC)."]}}